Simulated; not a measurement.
{"formula": "Fe2RhCu", "space_group": "Cmmm", "property": "Mössbauer parameters", "of": {"nucleus": "57Fe"}, "method": {"name": "r²SCAN", "program": "dft", "known_error": ""}, "notes": ["The parameters are for atoms at rest. Velocities are for the γ ray of 14.41 keV. The splitting has the sign of eQVzz, for the excited level's tabulated quadrupole moment Q of +160 mb (Stone, IAEA, INDC(NDS)-0833, 2021).", "The isomer shift is against α-iron, at room temperature, from the density at the nucleus by a straight line that is fitted to the measured shifts of 37 sites. A negative field opposes the moment. The field's orbital and dipolar parts are left out. It isn't given as a value for a metal that is under two thirds Fe or has a platinum metal, since in our tests it was 8 to 20 T too small in FeNi, FePt and FeRh, so a small one can even have the wrong sign.", "The gradients are those of the magnetic state, whose order, uneven filling of the orbitals or slight distortion can give a site a gradient or an asymmetry that the structure's symmetry forbids.", "The remaining notes are on the crystal's structure and ground state.", "r²SCAN puts the magnetic metals Cr, Fe and Co too low in energy beside many of their compounds, so one that has been made can seem unstable, most of all where that element is among its competing phases.", "r²SCAN can give a metal moments that are too large, or that the real one lacks, and can choose the wrong order."], "caution": "The crystal's structure or ground state is in some doubt; see the notes after the results.", "values": {"sites": {"Fe": {"isomer_shift_mm_per_s": 0.11, "quadrupole_splitting_mm_per_s": -0.57, "Vzz_1e21_V_per_m2": -3.2, "asymmetry": 0.66, "Vzz_axis": "at 45° to its shortest bond (to Rh)", "contact_hyperfine_field_T": null, "spin_moment_in_atomic_sphere_μB": 3.14}}}, "structure": {"cell": {"a": 5.207, "b": 7.065, "c": 2.758}, "sites": [["Fe", "4e", 0.25, 0.25, 0], ["Rh", "2c", 0.5, 0, 0.5], ["Cu", "2d", 0, 0, 0.5]], "relaxed_in": "r²SCAN", "starting_structure": "a calculated one from the Alexandria database"}, "ground_state": {"method": "r²SCAN", "program": "dft", "energy_above_hull_meV_per_atom": 123, "magnetic_order": "ferromagnetic"}, "notes_on_the_results": {"notes": ["At Fe the calculation gives a contact hyperfine field of −16.4 T.", "By Löwdin's projections, Fe's d orbitals hold 6.59 electrons, and dxy + dx²−y² − (dxz + dyz)/2 − dz² is −0.09, with z along the axis of Vzz. These counts move charge from anions to cations, so they compare only between sites with like neighbours, and to about 0.03 electron. A positive imbalance makes Vzz more positive, but uneven p orbitals, which aren't counted, often outweigh it.", "The remaining notes are on the crystal's structure and ground state.", "The ground state leaves out spin–orbit coupling, which is strong on Rh, and can change or remove the moments, and with them the order and any gap."]}, "run_times": {"this_property": ["r²SCAN single point with electric field gradients, 2 runs (4 atoms, spin-polarised): 37 s (7,680 k-points) and 90 s (19,360 k-points) on 16 vCPUs (AMD EPYC).", "r²SCAN single point (4 atoms, 4,056 k-points, spin-polarised): 55 s on 16 vCPUs (Intel Xeon).", "Together these used 49 vCPU-minutes."]}}